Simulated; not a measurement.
{"formula": "Y2Al3Si4", "space_group": "Cmce", "property": "plasma frequency and Fermi velocity", "method": {"name": "r²SCAN", "program": "The DFT code and BoltzTraP2 26.3.1", "known_error": "In our tests on 28 metals, its plasma frequencies missed the measured ones by 13% in the median and were mostly too high, most of all in the magnets Fe and FeSn, at 1.7 and 2.6 times the measured."}, "notes": ["BoltzTraP2 interpolated the bands from 770 irreducible k-points. The sums over the Fermi surface are at 300 K, without spin–orbit coupling. The plasma frequency is Drude's, unscreened. All electrons are taken to have one mean free path λ, which isn't calculated. Correlations that make electrons heavier are left out."], "structure": {"cell": {"a": 5.8, "b": 14.637, "c": 7.712}, "sites": [["Y", "8f", 0, 0.1136, 0.4175], ["Al", "4a", 0, 0, 0], ["Al", "8e", 0.25, 0.2836, 0.25], ["Si", "8e", 0.25, 0.4531, 0.25], ["Si", "8f", 0, 0.1863, 0.0508]], "relaxed_in": "r²SCAN", "starting_structure": "a calculated one from the Alexandria database"}, "values": {"plasma_frequency_eV": 3.49, "rms_fermi_velocity_1e5_m_per_s": 5.7, "resistivity_times_mean_free_path_1e-16_ohm_m2": 25.9, "lowest_plasma_frequency_eV": 1.97, "highest_plasma_frequency_eV": 4.71, "resistivity_times_mean_free_path_along_best_axis_1e-16_ohm_m2": 17.3, "resistivity_times_mean_free_path_along_worst_axis_1e-16_ohm_m2": 57.0}, "ground_state": {"method": "r²SCAN", "program": "dft", "energy_above_hull_meV_per_atom": 74, "magnetic_order": "none"}, "notes_on_the_results": {"notes": ["The plasma frequency is 4.71 eV along a, 3.25 along c and 1.97 along b, with a root mean square of 3.49. On their own k-mesh, these sums have 0.26 states per eV and atom at the Fermi level.", "The resistivity times λ is 17.3 × 10⁻¹⁶ Ω m² along a, 24.7 along c and 57.0 along b, with a harmonic mean of 25.9."]}, "run_times": {"this_property": ["r²SCAN single point with band energies, 7 runs (18 atoms, 160 k-points): from 9 s (bands at 51 k-points) to 32 s (bands at 770 k-points) on 16 vCPUs (AMD EPYC), summing to 2.4 min.", "BoltzTraP2, band interpolation and Boltzmann transport, 4 runs (18 atoms, 8 bands): from 4 s (51 irreducible k-points) to 7 s (770 irreducible k-points) on 4 vCPUs (AMD EPYC), summing to 22 s.", "Together these used 39 vCPU-minutes."]}}